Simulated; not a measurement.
{"formula": "Mn3Ir", "space_group": "P6_3/mmc", "property": "phonon-limited electrical resistivity", "method": {"name": "An attempt at harmonic phonons and their coupling to the electrons by linear response in r²SCAN, without spin–orbit coupling, and then at the Boltzmann equation, whose result our own script scales to the converged plasma energy", "program": "dft", "known_error": "In our tests it gave 0.35 to 1.6 times the measured resistivities of 37 compounds, and typically 0.85 times."}, "notes": ["Its metals are perfectly ordered here, and a real alloy of them may not be. The resistivity is the ordered model's. Scattering by disorder is left out, and can far outweigh the phonons', so the disordered alloy's may be many times higher.", "The DFT code relaxed the crystal again in r²SCAN, where its volume is 19.3% smaller, its cell's proportions change by 4% and its atoms move by up to 0.13 Å. Linear response gave its harmonic phonons and their coupling to the electrons, on a mesh that stands for a supercell 12 Å wide. The electrons' smearing of 0.4 eV, with which the phonons were calculated, can hide a weak charge-density wave. For the sums over the Fermi surface, the phonons and their coupling were interpolated onto a much denser mesh.", "The remaining notes are on the crystal's structure and ground state.", "r²SCAN can give a metal moments that are too large, or that the real one lacks, and can choose the wrong order.", "r²SCAN's large moments on Mn made several metals' volumes over 5% too large in our tests."], "caution": "Some of these results are doubtful; see the notes after them.", "structure": {"cell": {"a": 5.433, "c": 4.42}, "sites": [["Mn", "6h", 0.8305, 0.661, 0.25], ["Ir", "2c", "1/3", "2/3", 0.25]], "relaxed_in": "r²SCAN", "starting_structure": "a calculated one from the Materials Project"}, "values": {"resistivity_300K_microohm_cm": null}, "ground_state": {"method": "r²SCAN", "program": "dft", "energy_above_hull_meV_per_atom": 28, "magnetic_order": "ferrimagnetic"}, "notes_on_the_results": {"notes": ["No value is given. The ground state has moments, which a run in PBEsol didn't keep, and this calculation is of the crystal without them.", "The run for the linear response has 2.6 times as many states at the Fermi level as the ground state's, so its coupling could be that of another state. Relaxed again, its volume is 19.3% smaller, its cell's proportions change by 4% and its atoms move by up to 0.13 Å. The run's numbers follow all the same. They may be far off.", "By the Boltzmann equation, phonons give a perfect crystal 32.9 μΩ cm at 300 K, as the inverse of its mean conductivity. It is 37.9 in the plane of a and b, and 26.1 along c.", "Carriers, in r²SCAN: a plasma energy of 5.36 eV, 1.36 states per eV per atom at the Fermi level, and a root mean square speed of 0.30 × 10⁶ m/s. The plasma energy is a root mean square over directions. It is 4.77 in the plane of a and b, and 6.39 along c. The density of states is averaged over much less than 0.1 eV, and a mean over that range differs from it.", "Scattering: λ = 1.03, and λ_tr = 0.97 with each collision counted by how much it turns the current. Half of λ_tr comes from phonons under 26.1 meV. The lifetime, by Drude's formula, is 5.16 fs.", "In μΩ cm, the resistivity is 1207 λ_tr over the square of the plasma energy in eV, times 0.92 for how fully 300 K excites the phonons, and times 0.88 for the rest: the current favours the states that scatter least, and the bands change within kT of the Fermi level. With only the temperature and the phonons' excitation changed, as in Ziman's formula, it rises by 0.388% per K at 300 K, and falls to 3.62 μΩ cm at 77 K, where that formula errs high. Half of the resistivity at 77 K comes from phonons under 16.5 meV.", "The mean free path, weighted by the current, is 2.95 nm. That is so short that a real crystal's resistivity would begin to saturate, below this value. A square wire 8 nm wide along c, the best of three directions at right angles, would have 31.2 μΩ cm, if its walls scatter every electron diffusely. Wires in other directions may differ: in our two tests on cubic metals, they gave up to 7% more in NiAl, and about twice as much in ReO₃.", "By Drude's formula, the resistivity is scaled from the plasma energy on the Fermi surface's mesh to the converged one. The mean free path isn't scaled, and its change with the mesh isn't given. With an eighth of the points on the mesh for the Fermi surface, the resistivity comes out within 1%, and the wire's differs by under 1%. The full mesh's density of states is within 3% of the converged one. The phonons' own mesh wasn't refined. The phonons were calculated directly at none of the wavevectors that would double the primitive cell, so an instability there could be missed.", "The Fermi level lies on a narrow peak, where the density of states is 38% above its mean over about 0.2 eV either way. The smeared phonons don't feel that peak, and scattering would wash it out, so λ may be too high. Spin fluctuations are left out, and if they are strong here they would add to the resistivity. Spin–orbit coupling is left out, which may matter with Ir.", "The remaining notes are on the crystal's structure and ground state.", "The crystal lies 28 meV per atom above another structure of this formula, one built by analogy with a form of Re₃Ir, in space group Pm-3m.", "A non-collinear magnetic order, of which none was calculated, is likely to be lower.", "In its magnetic order, a distortion strains the crystal by up to 1.0% and shifts atoms by up to 0.06 Å, which is averaged out in the structure that is given."]}, "run_times": {"this_property": ["r²SCAN single point, 2 runs (8 atoms): 5 s (5×5×5 k-mesh) and 13 s (1,200 k-points) on 4 vCPUs (AMD EPYC).", "r²SCAN relaxation, 2 runs (8 atoms): 14 s (576 k-points, 5 steps) and 16 s (441 k-points, 8 steps) on 4 vCPUs (AMD EPYC).", "r²SCAN DFPT electron–phonon coupling with its ground state, Boltzmann resistivity and Eliashberg equations (8 atoms, 9×9×9 k-mesh, 3×3×3 q-mesh, 20×20×20 fine k- and q-mesh): 12 min on 60 vCPUs (Intel Xeon).", "Together these used 12 vCPU-hours."]}}